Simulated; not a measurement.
{"formula": "Sc3Zr2N4", "space_group": "C2/m", "property": "Bader charges", "method": {"name": "r²SCAN, with Bader's analysis of the density", "program": "our DFT code", "known_error": "In our tests on over 100 crystals, our DFT code's and VASP's mean charges of an element differed by 0.01 e in the median, and by about 0.3 e at most, in perchlorates, where our DFT code's match a calculation with all the electrons."}, "notes": ["Sites are numbered by element in the order of the structure's list, and are given only where an element's atoms differ by 0.05 e or more.", "A Bader charge is not an oxidation state: in a salt it's usually smaller, and in an alloy it also counts how the atoms share the space.", "Our own script averages the atoms' charges, and gives any maximum of the density on a bond between two like atoms of a non-metal or metalloid to those atoms.", "Electrons between the atoms, as in an electride, count as an atom's unless the density has a maximum there."], "values": {"mean_charges_e": {"Sc": 1.73, "Zr": 1.32, "N": -1.95}, "charges_of_unlike_sites_e": {"Sc1": 1.78, "Sc2": 1.7}, "mean_basin_volumes_Å3": {"Sc": 9.5, "Zr": 17.0, "N": 13.7}}, "structure": {"cell": {"a": 10.682, "b": 3.228, "c": 7.879, "beta": 120.06}, "sites": [["Sc", "2a", 0, 0, 0], ["Sc", "4i", 0.2063, 0, 0.81], ["Zr", "4i", 0.3942, 0, 0.6097], ["N", "4i", 0.2, 0, 0.2962], ["N", "4i", 0.401, 0, 0.1025]], "relaxed_in": "r²SCAN", "starting_structure": "a calculated one from the Alexandria database"}, "ground_state": {"method": "r²SCAN", "program": "our DFT code", "energy_above_hull_meV_per_atom": 65, "magnetic_order": "none"}, "run_times": {"this_property": ["Our DFT code, r²SCAN single point with Bader charges (9 atoms, 800 k-points): 12 s on 16 vCPUs (AMD EPYC)."]}}